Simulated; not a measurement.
{"material": "amorphous SiO₂/largely crystalline HfO₂ with an oxide layer of 50% Ge and 50% Zr", "family": "dipole layers between amorphous silica and largely crystalline hafnia", "design": {"dopant": "Ge", "codopant": "Zr", "share": 50}, "added_cations_1e14_per_cm2": {"Ge": 3.63, "Zr": 3.63}, "method": "Learned potentials made this structure. NEP89 quenched the two films, and PET-MAD relaxed them, and then, with every mass set to 25 u, melted the middle of the stack at 5000 K, held it at 3200 K for 4.5 ps, cooled it to 1400 K in 9 ps and then to 100 K, and relaxed it. r²SCAN at 500 eV (PAW, Γ point, dipole correction) then relaxed it for up to 12 steps, towards 0.12 eV/Å. Atoms tagged 0 stayed where the potentials put them, and those tagged 2 moved as one body. The undoped stacks' and crystalline oxides' values were calculated beforehand in the DFT code, with the same PAW files. A threshold shift is the vacuum step of a blank, which is the same stack with a layer of HfO₂, less this stack's.", "check_against_measurements": "This method missed its check: for six elements, differences between mean shifts were 0.32 V off, where 0.25 was allowed and predicting no change gives 0.44. That supports a large change's direction, and not its size. The other quantities are unchecked. No measured shift was compared for Ge. No measured shift was compared for Zr.", "limits": "There is no silicon channel, gate metal or fixed charge, and the layer was put at the interface by hand. The potentials have no explicit long-range electrostatics. PET-MAD's energies favour large dipoles more than r²SCAN's do, so it probably exaggerates differences between layers. The slab's free faces can set its gap. The melt's height is fixed by an assumed volume for each oxide, which the added thickness mostly repeats.", "note": "This is one small glass. Its step scatters from glass to glass by 0.6 to 1.2 V, depending on the layer, so only the mean of many is a prediction. A state's shares are as the DFT code divides it among the atoms, and another division would give other shares.", "zero_of_the_shifts": "The blank only adds HfO₂ to HfO₂, which should shift nothing, yet its vacuum step lies 0.26 ± 0.05 V from that of the stack with no layer, for an unknown cause. So the zero of these shifts is unsure by about that much, and those from the blank were mostly more negative than the measured ones. This layer's mean shift is negative from the blank and positive from the stack with no layer, so the calculation doesn't show which way it moves a threshold.", "threshold_shift_of_all_cells_V": {"mean": -0.046, "standard_error": 0.062, "cells": 127, "mean_from_the_stack_with_no_layer": 0.218}, "r2SCAN": {"vacuum_step_hafnia_less_silica_eV": -1.209, "slab_gap_eV": 4.15, "highest_filled_state_shares": {"Si": 0.0, "O": 0.95, "Hf": 0.03, "Zr": 0.0, "Ge": 0.01}, "lowest_empty_state_shares": {"Si": 0.04, "O": 0.55, "Hf": 0.1, "Zr": 0.09, "Ge": 0.21}, "threshold_shift_V": -0.057, "largest_force_left_eV_per_angstrom": 0.115, "dopants": {"Ge": {"effective_coordination_number": 4.12, "oxygen_bond_angstrom": 1.784, "share_of_its_oxygens_on_Si": 0.31, "share_of_its_oxygens_on_Hf": 0.44}, "Zr": {"effective_coordination_number": 4.64, "oxygen_bond_angstrom": 2.063, "share_of_its_oxygens_on_Si": 0.33, "share_of_its_oxygens_on_Hf": 0.5}}, "Si_O_Si_bridges": 42, "oxygens_on_one_Si": 12, "O_O_bonds": 0}, "structure_from_the_learned_potentials": {"cell_angstrom": [10.5, 10.5, 29.0], "elements": "Si O Si O O O O O O Si O O Si O O O Si O O O Si O O O Si O O O O O Si O Si Si Si Si Si Si O O O O O Si Si O O O Si O O Si O Si Si O O Si O Si O O O O Si O O O O O Si O O O O Hf O O O O Hf O O Hf O Hf Hf O O O O O Hf O Hf O Hf O Hf Hf Hf O Hf O Hf O Hf O Hf O O Hf O O Hf O Hf O O O O O O Hf Hf Hf Hf O O O O Hf O O O O O O O O O Hf O O O Zr O O O O Ge O O O O Ge O O Ge Ge O O O Zr Zr O Zr O", "tags": "110101100111101110000000111110101111000111001001001010011001101110010001122221121222121211112112111212122211222112112211121112211222222211112212111111111111111111111111", "positions_angstrom": [[9.863, 3.982, 12.816], [1.269, 6.518, 14.122], [9.562, 9.841, 6.402], [10.454, 8.906, 12.237], [8.583, 8.67, 5.793], [0.983, 4.09, 12.823], [2.308, 1.383, 11.998], [3.155, 3.699, 7.957], [9.185, 4.072, 5.697], [3.224, 6.898, 10.77], [4.576, 9.441, 9.594], [0.101, 0.595, 10.7], [7.782, 8.187, 9.64], [2.905, 9.26, 7.689], [2.386, 8.083, 10.028], [5.965, 3.379, 9.954], [3.011, 9.379, 9.25], [1.441, 1.63, 7.392], [7.373, 2.01, 5.876], [2.531, 6.176, 7.407], [7.741, 3.559, 6.328], [5.068, 5.57, 7.686], [2.299, 7.861, 5.466], [6.284, 1.317, 8.148], [1.535, 1.289, 10.548], [1.444, 2.704, 9.726], [9.119, 9.082, 9.889], [4.576, 3.777, 12.13], [8.428, 0.157, 11.965], [8.574, 0.166, 7.418], [5.167, 9.036, 11.035], [7.752, 3.458, 7.983], [2.904, 9.481, 15.673], [7.001, 2.506, 9.048], [6.092, 3.715, 11.544], [8.221, 1.734, 11.691], [7.122, 0.737, 6.891], [2.515, 6.272, 5.789], [0.587, 4.054, 7.412], [2.617, 9.791, 14.059], [6.856, 2.446, 12.255], [3.612, 5.7, 9.769], [2.121, 0.061, 5.488], [1.067, 1.28, 5.823], [8.157, 6.035, 11.725], [4.037, 5.784, 5.312], [10.129, 0.573, 5.489], [2.41, 0.276, 9.685], [3.575, 5.255, 8.241], [0.416, 9.106, 6.913], [6.807, 5.12, 11.908], [7.108, 8.424, 6.492], [9.395, 4.994, 11.636], [5.492, 5.781, 6.126], [1.964, 9.177, 6.363], [6.717, 8.865, 10.685], [4.743, 10.167, 12.148], [1.657, 3.068, 8.129], [7.347, 8.009, 8.052], [1.88, 5.375, 13.154], [8.039, 6.715, 10.258], [6.373, 9.893, 6.333], [4.517, 7.598, 11.468], [2.35, 6.142, 11.857], [9.67, 9.872, 11.213], [0.985, 2.749, 5.114], [1.237, 5.369, 5.241], [8.118, 1.939, 10.074], [6.233, 7.219, 5.86], [6.572, 4.59, 5.8], [0.334, 4.105, 5.811], [8.482, 7.046, 12.966], [7.677, 9.6, 19.889], [2.288, 8.203, 22.065], [0.525, 3.269, 23.88], [4.037, 7.089, 22.352], [5.782, 5.682, 21.866], [1.903, 6.844, 18.01], [5.65, 3.987, 18.366], [7.541, 0.462, 23.817], [5.948, 0.294, 19.634], [4.033, 3.273, 23.879], [0.531, 0.46, 23.823], [4.03, 1.838, 22.354], [7.616, 4.413, 19.938], [0.537, 7.086, 22.359], [9.437, 5.533, 19.759], [7.528, 3.272, 23.876], [7.363, 0.732, 15.658], [7.409, 6.21, 15.935], [0.444, 9.553, 19.328], [9.26, 4.452, 14.226], [9.279, 4.422, 23.454], [0.498, 4.243, 19.74], [5.767, 5.436, 19.834], [2.275, 0.426, 21.869], [9.381, 0.33, 19.74], [5.692, 9.125, 18.387], [7.654, 2.99, 18.494], [2.279, 4.421, 23.454], [2.125, 0.319, 19.635], [5.78, 2.954, 22.059], [0.29, 8.353, 17.636], [4.029, 5.713, 23.82], [0.527, 1.836, 22.351], [4.043, 8.521, 23.88], [7.489, 8.09, 18.58], [0.566, 6.741, 20.301], [5.782, 4.423, 23.448], [7.536, 8.522, 23.878], [5.787, 8.206, 22.057], [4.081, 7.79, 18.091], [0.772, 4.423, 16.278], [9.28, 5.682, 21.873], [2.141, 5.444, 19.753], [0.509, 1.431, 20.36], [9.29, 9.674, 23.449], [9.29, 8.204, 22.065], [3.988, 4.247, 20.137], [6.331, 1.352, 18.011], [4.072, 1.723, 14.04], [0.541, 8.519, 23.886], [5.981, 6.615, 18.116], [5.922, 5.018, 16.49], [0.534, 2.896, 17.725], [7.532, 1.838, 22.348], [5.79, 9.671, 23.449], [7.414, 6.927, 20.231], [4.078, 1.534, 19.874], [5.784, 0.429, 21.866], [7.528, 5.714, 23.826], [7.536, 7.089, 22.353], [4.033, 0.462, 23.822], [2.278, 2.95, 22.068], [9.285, 0.429, 21.862], [2.273, 5.678, 21.87], [9.018, 9.648, 17.53], [9.326, 1.859, 18.489], [4.033, 6.788, 19.969], [3.193, 9.284, 18.984], [0.531, 5.711, 23.83], [2.288, 9.671, 23.454], [7.458, 1.616, 20.234], [9.279, 2.956, 22.06], [10.33, 7.043, 16.014], [9.992, 7.955, 13.937], [7.441, 3.647, 16.57], [10.166, 1.655, 16.153], [9.444, 9.55, 14.861], [3.039, 4.748, 14.169], [4.235, 3.486, 13.801], [2.426, 3.998, 18.244], [5.476, 3.646, 14.974], [9.301, 4.364, 17.976], [3.992, 5.652, 16.707], [3.396, 0.438, 12.991], [9.464, 2.487, 12.395], [1.838, 1.45, 18.103], [9.034, 0.329, 16.029], [3.926, 3.087, 18.698], [4.17, 2.444, 17.081], [4.192, 10.399, 16.052], [1.457, 9.48, 16.448], [5.484, 1.42, 16.044], [9.103, 5.15, 16.068], [3.403, 7.967, 16.06], [2.098, 5.918, 16.121], [9.251, 7.07, 18.368]]}, "structure_after_r2SCAN": {"cell_angstrom": [10.5, 10.5, 29.0], "elements": "Si O Si O O O O O O Si O O Si O O O Si O O O Si O O O Si O O O O O Si O Si Si Si Si Si Si O O O O O Si Si O O O Si O O Si O Si Si O O Si O Si O O O O Si O O O O O Si O O O O Hf O O O O Hf O O Hf O Hf Hf O O O O O Hf O Hf O Hf O Hf Hf Hf O Hf O Hf O Hf O Hf O O Hf O O Hf O Hf O O O O O O Hf Hf Hf Hf O O O O Hf O O O O O O O O O Hf O O O Zr O O O O Ge O O O O Ge O O Ge Ge O O O Zr Zr O Zr O", "tags": "110101100111101110000000111110101111000111001001001010011001101110010001122221121222121211112112111212122211222112112211121112211222222211112212111111111111111111111111", "positions_angstrom": [[9.598, 3.935, 12.782], [1.04, 6.491, 14.076], [9.562, 9.841, 6.402], [10.336, 8.904, 12.239], [8.583, 8.67, 5.793], [0.701, 4.136, 12.72], [2.131, 1.358, 11.982], [3.155, 3.699, 7.957], [9.185, 4.072, 5.697], [3.121, 6.885, 10.762], [4.502, 9.423, 9.62], [-0.02, 0.567, 10.631], [7.677, 8.146, 9.656], [2.905, 9.26, 7.689], [2.304, 8.073, 10.007], [5.88, 3.382, 9.893], [2.945, 9.372, 9.254], [1.441, 1.63, 7.392], [7.373, 2.01, 5.876], [2.531, 6.176, 7.407], [7.741, 3.559, 6.328], [5.068, 5.57, 7.686], [2.299, 7.861, 5.466], [6.284, 1.317, 8.148], [1.414, 1.269, 10.511], [1.38, 2.699, 9.711], [9.029, 9.001, 9.909], [4.36, 3.643, 12.019], [8.287, 0.114, 11.916], [8.574, 0.166, 7.418], [5.068, 9.007, 11.065], [7.752, 3.458, 7.983], [2.578, 9.439, 15.596], [6.963, 2.524, 9.035], [5.903, 3.667, 11.497], [8.071, 1.694, 11.684], [7.122, 0.737, 6.891], [2.515, 6.272, 5.789], [0.587, 4.054, 7.412], [2.375, 9.704, 13.964], [6.691, 2.413, 12.206], [3.572, 5.698, 9.771], [2.121, 0.061, 5.488], [1.067, 1.28, 5.823], [7.896, 5.963, 11.683], [4.037, 5.784, 5.312], [10.129, 0.573, 5.489], [2.327, 0.261, 9.682], [3.575, 5.255, 8.241], [0.416, 9.106, 6.913], [6.508, 5.112, 11.911], [7.108, 8.424, 6.492], [9.048, 4.834, 11.551], [5.492, 5.781, 6.126], [1.964, 9.177, 6.363], [6.617, 8.83, 10.708], [4.594, 10.135, 12.164], [1.657, 3.068, 8.129], [7.347, 8.009, 8.052], [1.642, 5.373, 13.078], [7.824, 6.642, 10.217], [6.373, 9.893, 6.333], [4.397, 7.576, 11.494], [2.19, 6.135, 11.809], [9.559, 9.854, 11.196], [0.985, 2.749, 5.114], [1.237, 5.369, 5.241], [8.049, 1.951, 10.079], [6.233, 7.219, 5.86], [6.572, 4.59, 5.8], [0.334, 4.105, 5.811], [8.288, 6.991, 12.884], [7.281, 9.584, 19.761], [1.865, 8.183, 21.961], [0.102, 3.249, 23.776], [3.614, 7.069, 22.248], [5.36, 5.662, 21.762], [1.516, 6.834, 17.913], [5.259, 3.964, 18.28], [7.118, 0.442, 23.713], [5.543, 0.28, 19.524], [3.61, 3.253, 23.774], [0.109, 0.44, 23.719], [3.608, 1.818, 22.249], [7.21, 4.406, 19.845], [0.114, 7.066, 22.254], [9.035, 5.519, 19.658], [7.106, 3.252, 23.772], [7.004, 0.727, 15.54], [7.04, 6.217, 15.873], [0.061, 9.555, 19.2], [8.952, 4.444, 14.156], [8.857, 4.402, 23.349], [0.108, 4.23, 19.657], [5.359, 5.416, 19.737], [1.853, 0.406, 21.764], [8.978, 0.307, 19.631], [5.304, 9.114, 18.286], [7.263, 2.974, 18.412], [1.856, 4.401, 23.349], [1.723, 0.324, 19.546], [5.358, 2.934, 21.954], [-0.089, 8.326, 17.532], [3.607, 5.693, 23.715], [0.104, 1.816, 22.247], [3.621, 8.501, 23.776], [7.087, 8.062, 18.466], [0.153, 6.732, 20.189], [5.359, 4.403, 23.343], [7.114, 8.502, 23.774], [5.365, 8.186, 21.952], [3.707, 7.807, 18.031], [0.361, 4.405, 16.189], [8.857, 5.662, 21.768], [1.735, 5.431, 19.655], [0.091, 1.42, 20.25], [8.867, 9.654, 23.345], [8.868, 8.184, 21.961], [3.566, 4.238, 20.021], [5.957, 1.33, 17.913], [3.83, 1.667, 13.994], [0.119, 8.499, 23.781], [5.573, 6.594, 18.024], [5.561, 5.0, 16.391], [0.13, 2.858, 17.603], [7.11, 1.818, 22.243], [5.367, 9.651, 23.344], [7.01, 6.915, 20.122], [3.684, 1.539, 19.764], [5.362, 0.409, 21.762], [7.105, 5.694, 23.721], [7.114, 7.069, 22.248], [3.611, 0.442, 23.718], [1.855, 2.93, 21.964], [8.863, 0.409, 21.758], [1.851, 5.658, 21.766], [8.648, 9.635, 17.408], [8.924, 1.838, 18.384], [3.627, 6.782, 19.885], [2.821, 9.303, 18.916], [0.108, 5.691, 23.726], [1.866, 9.651, 23.35], [7.048, 1.601, 20.131], [8.856, 2.936, 21.956], [9.957, 7.034, 15.896], [9.739, 7.951, 13.894], [7.082, 3.646, 16.487], [9.802, 1.637, 16.059], [9.079, 9.543, 14.755], [2.766, 4.658, 14.062], [3.969, 3.423, 13.687], [2.031, 4.028, 18.096], [5.196, 3.626, 14.861], [8.916, 4.346, 17.899], [3.637, 5.591, 16.572], [3.192, 0.365, 12.95], [9.3, 2.395, 12.457], [1.471, 1.465, 18.016], [8.664, 0.31, 15.925], [3.517, 3.081, 18.569], [3.807, 2.456, 16.953], [3.832, 10.382, 16.008], [1.097, 9.42, 16.306], [5.134, 1.401, 15.956], [8.725, 5.146, 15.992], [3.083, 7.941, 16.02], [1.757, 5.841, 16.075], [8.859, 7.052, 18.249]]}, "run_times": ["melt and quench of 2 cells with the learned potential PET-MAD, 64 runs (168 atoms): 2,109 to 6,136 s each on 4 vCPUs (AMD EPYC, Intel Xeon).", "r²SCAN relaxation, 128 runs (168 atoms): 109 to 1,569 s each on 16 vCPUs (AMD EPYC, Intel Xeon).", "HSE06 single point, 4 runs (168 atoms): 424 to 1,477 s each on 16 vCPUs (AMD EPYC, Intel Xeon)."]}